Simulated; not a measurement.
{"formula": "AgCuAl2Te4", "space_group": "I-42m", "property": "refractive index and optical absorption", "method": {"name": "r²SCAN+rVV10 by independent particles, moved to HSE06's gap, without excitons, local fields, phonons or spin–orbit coupling", "program": "dft", "known_error": "In our tests on 54 crystals with direct gaps over 1.2 eV, it missed the refractive index measured below the gap by 3% on average, while Abbe numbers were about a quarter too high, and absorption near the edge was often only half the measured."}, "notes": ["If p, d or f levels of Te form a band edge, spin–orbit coupling mixes them, which can shrink the spread between polarisations.", "The onsets share the error of HSE06's gap. In our tests on 80 compounds of Cu or Ag, HSE06 missed the measured gap by 0.35 eV on average, and was usually too narrow.", "The remaining notes are on the crystal's structure and ground state.", "r²SCAN+rVV10 puts Cu's and Ag's filled d levels too high, so such a compound's gap is typically 0.6 to 1.1 eV too narrow, and can close.", "With spin–orbit coupling a gap in r²SCAN+rVV10 is usually too narrow, so it needn't be nearer the real one than the gap without."], "caution": "Some of these results are doubtful; see the notes after them.", "values": {"refractive_index_at_long_wavelengths": 2.8, "electronic_permittivity": 7.82, "refractive_index_at_589_nm": 3.16, "refractive_index_at_589_nm_by_polarisation": {"across c": 3.1, "along c": 3.27}, "birefringence_at_long_wavelengths": 0.066, "birefringence_at_589_nm": 0.169, "abbe_number": null, "onset_of_direct_absorption_at_1_per_μm_eV": 1.63, "onset_above_band_gap_eV": 0.13, "onset_of_direct_absorption_at_10_per_μm_eV": 2.61, "direct_absorption_at_589_nm_per_μm": 3.6, "efficiency_of_an_ideal_solar_cell_0.5_μm_thick_by_direct_absorption_percent": 27.0}, "structure": {"cell": {"a": 6.072, "c": 12.382}, "sites": [["Ag", "2a", 0, 0, 0], ["Cu", "2b", 0, 0, 0.5], ["Al", "4d", 0, 0.5, 0.25], ["Te", "8i", 0.2368, 0.2368, 0.3747]], "relaxed_in": "r²SCAN+rVV10", "starting_structure": "a calculated one from the Alexandria database"}, "ground_state": {"method": "r²SCAN+rVV10", "program": "dft", "energy_above_hull_meV_per_atom": 22, "magnetic_order": "none"}, "notes_on_the_results": {"notes": ["Every transition is moved up by 0.47 eV, which makes the least direct gap 1.50 eV, as in HSE06. That is also its band gap.", "The transition across r²SCAN+rVV10's least direct gap, at Γ, is allowed: its Kane energy 2|p|²/m is 2.75 eV, as a mean over polarisations (4.1 across c and 0.00 along c). That is summed over the 2 transitions within about 0.03 eV of the lowest.", "Some polarisation reaches 1 per μm at 1.55 eV, and at 1.87 eV all of them do, a spread of 0.33 eV. By axis, it is first reached at 1.55 eV across c and 1.87 eV along c.", "Up to 8 eV, the mean ε₂, smoothed, has a peak of 16 at 4.9 eV.", "Light of 589 nm lies above the direct gap, so the index there is the real part of a complex one, which we haven't tested and which can change fast with the wavelength. The mean index rises by 0.1105 from 656 to 486 nm, for an Abbe number of 19.6, which doesn't count, since the crystal absorbs at or near those wavelengths.", "Sunlight (AM1.5G) offers 29.1 mA/cm² above the band gap of 1.50 eV, of which a film 500 nm thick on a mirror, with no reflection at its front, absorbs 24.6. With only the radiative loss of a perfect absorber with that gap, a film's efficiency would be 27.0%.", "Spin–orbit coupling, which is left out, narrows the least direct gap by 0.22 eV, and may move the onsets by as much. The absorption at 589 nm could then be much stronger."]}, "run_times": {"this_property": ["HSE06 single point with band energies (8 atoms, 75 k-points, bands at 3 k-points): 33 s on 16 vCPUs (AMD EPYC).", "r²SCAN+rVV10 single point with independent-particle optics, 2 runs (8 atoms, 75 k-points): 27 s (1 k-point for the optics, 14 empty bands) and 1.7 min (41 empty bands) on 4 vCPUs (AMD EPYC).", "Together these used 17 vCPU-minutes."]}}